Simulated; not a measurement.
{"formula": "MoSeS", "space_group": "P-3m1", "property": "lattice thermal conductivity", "of": {"temperature_K": 600}, "method": {"name": "the phonons' Boltzmann equation with three-phonon, four-phonon and isotope scattering, and wave-like tunnelling between branches, on forces from r²SCAN+rVV10", "program": "The DFT code, phono3py 4.13 and FourPhonon 1.3, with our own scripts for the force constants", "known_error": "In our test of r²SCAN+rVV10 near 300 K on 14 crystals of layers or chains, and none of molecules, it was typically a factor of 1.4 from the measured value, and mostly too high."}, "notes": ["Se and S are ordered here on sites with like surroundings, over which a real sample may mix them at random. The conductivity is the ordered model's. Scattering by disorder is left out, so the disordered alloy's may be several times lower, above all where it mixes unlike masses.", "The conductivity is a mean over directions, for the perfect lattice as it is at 0 K, whether or not that survives to this temperature.", "The force constants were fitted to the forces in 124 randomly displaced supercells, with Born charges found by perturbation theory with r²SCAN.", "Across weak bonds the value is the least sure: in three layered crystals, other random supercells moved it by 11 to 24%, and the ratio of the best direction to the worst by up to 37%.", "The strongest bonds set the cubic forces' share, which says little of a loosely held atom.", "The carriers' medians are weighted by the heat that each mode carries, and that of the free path needn't be the product of the other two. These medians follow whichever modes still carry the heat, so more scattering can raise them.", "The carriers' speed along a direction is only its part that way, and the figures that name no direction are of the mean.", "Branches are counted from the lowest at each wavevector.", "The phonons' mesh has 2,205 wavevectors, and a listed mode's share of the heat is that of all its equivalent wavevectors together. The modes nearest Γ also stand for the longer waves that the mesh misses, so their shares, and those of the lowest frequencies, depend on the mesh.", "The grains' walls are taken to scatter every phonon. The values by axis within one grain have the bulk crystal's tunnelling.", "Wavevectors q are in the reciprocal axes of the conventional cell."], "caution": "Some of these results are doubtful; see the notes after them.", "values": {"conductivity_W_per_m_K": 22, "conductivity_by_axis_W_per_m_K": {"a": 32, "b": 32, "c": 0.86}, "isotopically_pure_conductivity_W_per_m_K": 23, "conductivity_in_100_nm_grains_W_per_m_K": 13, "conductivity_by_axis_within_one_100_nm_grain_W_per_m_K": {"a": 19, "b": 19, "c": 0.47}, "frequency_below_which_heat_is_carried_in_100_nm_grains_cm-1": {"50%": 95, "90%": 154}, "percent_of_heat_by_the_lowest_three_branches_in_100_nm_grains": 49, "lattice_thermal_diffusivity_mm2_per_s": 11, "isochoric_heat_capacity_MJ_per_m3_K": 2.05, "heat_carriers": {"median_free_path_nm": 61, "median_speed_km_per_s": 3.2, "median_lifetime_ps": 14, "percent_of_heat_capacity_that_carries_half_the_heat": 4.1}, "heat_carriers_along_the_best_direction": {"median_speed_km_per_s": 2.9, "median_lifetime_ps": 14, "percent_of_heat_capacity_that_carries_half_the_heat": 2.5}, "heat_carriers_along_the_worst_direction": {"median_speed_km_per_s": 1.4, "median_lifetime_ps": 35, "percent_of_heat_capacity_that_carries_half_the_heat": 0.08}, "frequency_below_which_heat_is_carried_cm-1": {"50%": 85, "90%": 144}, "percent_of_heat_by_frequency_cm-1": {"0 to 40": 18, "40 to 60": 14, "60 to 80": 13, "80 to 100": 19, "100 to 120": 13, "120 to 140": 10, "140 to 160": 6, "160 to 180": 3, "over 180": 3}, "percent_of_heat_by_branch": {"1": 17, "2": 16, "3": 14, "4": 18, "5": 18, "6": 14, "7 to 18": 3}, "modes_that_carry_the_most_heat": [{"branch": 4, "at": "q = (1/21, 0, 0)", "equivalent_wavevectors": 6, "frequency_cm-1": 33, "speed_km_per_s": 5.8, "lifetime_ps": 72, "percent_of_heat": 2.5}, {"branch": 4, "at": "q = (1/21, 0, 1/5)", "equivalent_wavevectors": 6, "frequency_cm-1": 34, "speed_km_per_s": 5.7, "lifetime_ps": 58, "percent_of_heat": 1.7}, {"branch": 4, "at": "q = (0, 1/21, 1/5)", "equivalent_wavevectors": 6, "frequency_cm-1": 34, "speed_km_per_s": 5.7, "lifetime_ps": 56, "percent_of_heat": 1.6}, {"branch": 5, "at": "q = (1/21, 1/21, 1/5)", "equivalent_wavevectors": 12, "frequency_cm-1": 57, "speed_km_per_s": 5.5, "lifetime_ps": 30, "percent_of_heat": 1.3}, {"branch": 2, "at": "q = (1/21, 0, 0)", "equivalent_wavevectors": 6, "frequency_cm-1": 21, "speed_km_per_s": 3.6, "lifetime_ps": 90, "percent_of_heat": 1.2}, {"branch": 5, "at": "q = (1/21, 1/21, 2/5)", "equivalent_wavevectors": 12, "frequency_cm-1": 58, "speed_km_per_s": 5.4, "lifetime_ps": 27, "percent_of_heat": 1.0}, {"branch": 5, "at": "q = (1/21, 1/21, 0)", "equivalent_wavevectors": 6, "frequency_cm-1": 57, "speed_km_per_s": 5.5, "lifetime_ps": 34, "percent_of_heat": 0.8}, {"branch": 2, "at": "q = (0, 1/21, 1/5)", "equivalent_wavevectors": 6, "frequency_cm-1": 21, "speed_km_per_s": 3.5, "lifetime_ps": 67, "percent_of_heat": 0.7}], "heat_capacity_weighted_anharmonic_linewidth_percent_of_frequency": 0.58, "cubic_forces_at_classical_thermal_displacements_percent_of_harmonic": 16, "four_phonon_percent_of_heat_carrying_phonons_scattering": 4, "tunnelling_percent_of_conductivity": 0}, "structure": {"cell": {"a": 3.241, "c": 12.871}, "sites": [["Mo", "2c", 0, 0, 0.2375], ["Se", "2d", "1/3", "2/3", 0.3688], ["S", "2d", "1/3", "2/3", 0.1193]], "relaxed_in": "r²SCAN+rVV10", "starting_structure": "a calculated one from the Materials Project"}, "ground_state": {"method": "r²SCAN+rVV10", "program": "dft", "energy_above_hull_meV_per_atom": 16, "magnetic_order": "none"}, "notes_on_the_results": {"notes": ["The conductivity would be 5% higher without four-phonon scattering, and 22% lower in the relaxation-time approximation.", "Our own correction for the longest sound waves, which phono3py's mesh samples poorly, gives 4% of the conductivity.", "By the fitted force constants, the lowest optical mode at Γ is 21 cm⁻¹, moving the atoms mostly perpendicular to c, with 47% of its kinetic energy on Mo, 38% on Se and 15% on S; and the lowest mode of the waves that double the cell, at A, is 11 cm⁻¹, moving the atoms mostly perpendicular to c, with 47% of its kinetic energy on Mo, 38% on Se and 16% on S. Under 40 cm⁻¹ the fit can be off by tens of cm⁻¹, and can hide a weak instability.", "A separate calculation of its harmonic spectrum, by frozen waves, found no imaginary mode at its own wavevectors.", "The remaining notes are on the crystal's structure and ground state.", "At its size, the gap in r²SCAN+rVV10 is typically 20 to 40% too narrow, by our tests, and can be under half the real one."]}, "run_times": {"this_property": ["Drawing of randomly displaced supercells: 1 s on 4 vCPUs (AMD EPYC).", "r²SCAN+rVV10 single point, 69 runs: from 8 s (18 atoms, 20 k-points) to 77 s (30 atoms, 20 k-points) on 4 vCPUs, summing to 30 min.", "r²SCAN+rVV10 single point, 59 runs: from 6 s (24 atoms, 18 k-points) to 27 s (30 atoms, 12 k-points) on 16 vCPUs, summing to 11 min.", "r²SCAN DFPT permittivity and Born charges with their ground state (6 atoms, 225 k-points, further k-points of its own for the field's response): 40 s on 4 vCPUs (Intel Xeon).", "phono3py and FourPhonon, phonon Boltzmann transport with three-phonon scattering and randomly sampled four-phonon processes, after a fit of force constants to given forces (6 atoms, 2,205 three-phonon q-points): 4.1 min on 16 vCPUs (Intel Xeon).", "Together these used 6.1 vCPU-hours."]}}